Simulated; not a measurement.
{"series": "The resistivity of Cd in place of an atom in conductors for wiring", "what_changes": "the conductor, and the site in a compound", "about": "These values are gathered from the members' own records, and the series may have further members that aren't given here. A pair of members is compared in the methods that have both. The methods disagree on it if two put it in opposite orders, each by more than any stated margin, and it's otherwise too close to tell if one is within that margin. Signs are counted likewise. A percentage is null where the mean size is within the margin. Agreement between methods doesn't show that they're right.", "quantities": [{"quantity": "the added resistivity in the dilute limit, in µΩ·cm per at.%, as a mean over directions", "methods_and_checks": ["The cold residual resistivity of a lone relaxed defect, by plane-wave PAW DFT, with no spin–orbit coupling. This method passed its lab check on elemental metals. The main method differed from the measured residual resistivities of 67 solutes and vacancies, in 12 elemental metals, by 30% on average, where our limit for passing is 35%. The 6 vacancies were off by a factor of 1.6 on average (5 too high), and the 12 solutes in cobalt by a factor of 1.6 on average (11 too low). The worst was a magnetic solute, too low by a factor of 4.9 in r²SCAN, but within a quarter in three other functionals. The main method differed from 6 less certain values, among them Ru's only two, by a factor of 2.3 on average. We found no measurement for Rh, Ir or a compound."], "members": [{"member": "Ir: Cd on the Ir site", "r²SCAN": 3.99, "PBEsol": 3.94, "RPBE": 3.99, "LAK": 4.13}, {"member": "Mo: Cd on the Mo site", "note": "Its r²SCAN energy of formation is about 0.3 eV lower than in the small cell, and so may not have converged.", "r²SCAN": 5.91, "PBEsol": 5.67, "RPBE": 5.8, "LAK": 6.25}, {"member": "Rh: Cd on the Rh site", "r²SCAN": 2.96, "PBEsol": 2.99, "RPBE": 3.01, "LAK": 2.96}, {"member": "Ru: Cd on the Ru site", "r²SCAN": 6.38, "PBEsol": 6.41, "RPBE": 6.48, "LAK": 6.48}, {"member": "Ta: Cd on the Ta site", "r²SCAN": 5.38, "PBEsol": 5.01, "RPBE": 5.38, "LAK": 6.41}, {"member": "Al: Cd on the Al site", "r²SCAN": 0.638, "PBEsol": 0.545, "RPBE": 0.511, "LAK": 0.608}, {"member": "Co: Cd on the Co site"}, {"member": "Nb: Cd on the Nb site", "r²SCAN": 4.43, "PBEsol": 4.3, "RPBE": 4.44, "LAK": 4.78}, {"member": "W: Cd on the W site", "note": "Spin–orbit coupling, which these values lack, raises the small cell's by 33%.", "r²SCAN": 9.02, "PBEsol": 7.68, "RPBE": 8.43, "LAK": 15.4}]}]}